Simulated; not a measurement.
{"formula": "TaRuSe4", "space_group": "Pmn2_1", "property": "relaxed structure and formation energy", "method": {"name": "r²SCAN+rVV10", "program": "dft", "known_error": "On layered crystals in our tests, it missed measured formation enthalpies by 0.08 eV per atom and volumes by 1.9% on average. Its competing phases and elements may have used any of our builds. Put on one zero, their energies agreed within 0.13 meV per atom in nine of ten, but about one magnetic run in fifty ended in another state."}, "notes": ["A learned potential took the relaxation's first steps, and DFT finished it. No distortion of lower symmetry was looked for, except any that an order of spins or orbitals brings, so the crystal may be unstable against one.", "The values with spin–orbit coupling rest on a further run, with no atom moved and the spins started along c. All the others leave it out.", "The hull is built from a list of measured and predicted phases of these elements, in the same method. Most of those were relaxed by a learned potential and then loosely by DFT, which in a few left the potential's cell as it was.", "In our tests the cohesive energies of 22 transition metals missed by 0.4 eV per atom on average, and a compound carries its elements' errors in proportion.", "A label such as Ru1 counts that element's sites, in the structure's order.", "The formation energy is relative to hcp Ru, bcc Ta and trigonal Se.", "Our list of phases has no other structure of this formula, so none was compared.", "The magnetic orders were compared without spin–orbit coupling, which is strong on Ru, and can change which is lowest.", "r²SCAN+rVV10 can give a metal moments that are too large, or that the real one lacks, and can choose the wrong order."], "caution": "Some of these results are doubtful; see the notes after them.", "structure": {"cell": {"a": 3.462, "b": 11.839, "c": 12.611}, "sites": [["Ru", "2a", 0, 0.0384, 0], ["Ru", "2a", 0, 0.2494, 0.4892], ["Ta", "2a", 0, 0.5517, 0.9972], ["Ta", "2a", 0, 0.7623, 0.4937], ["Se", "2a", 0, 0.0637, 0.3899], ["Se", "2a", 0, 0.184, 0.8546], ["Se", "2a", 0, 0.3504, 0.1074], ["Se", "2a", 0, 0.3939, 0.6361], ["Se", "2a", 0, 0.5609, 0.3848], ["Se", "2a", 0, 0.6951, 0.8541], ["Se", "2a", 0, 0.8529, 0.0991], ["Se", "2a", 0, 0.9072, 0.6354]], "relaxed_in": "r²SCAN+rVV10", "before_relaxation": {"source": "a guess, made by putting other elements into another crystal's structure, and relaxing or resizing it with learned potentials", "space_group": "Pmn2_1", "cell": {"a": 3.524, "b": 11.904, "c": 13.473}, "sites": [["Ru", "2a", 0, 0.0358, 0], ["Ru", "2a", 0, 0.2567, 0.4883], ["Ta", "2a", 0, 0.5479, 0.9979], ["Ta", "2a", 0, 0.7682, 0.4937], ["Se", "2a", 0, 0.0681, 0.3994], ["Se", "2a", 0, 0.1798, 0.8637], ["Se", "2a", 0, 0.3454, 0.0994], ["Se", "2a", 0, 0.3981, 0.6269], ["Se", "2a", 0, 0.5664, 0.393], ["Se", "2a", 0, 0.6899, 0.8633], ["Se", "2a", 0, 0.847, 0.0885], ["Se", "2a", 0, 0.9133, 0.6259]]}}, "values": {"formation_energy_eV_per_atom": -0.716, "energy_above_hull_meV_per_atom": 27, "cohesive_energy_eV_per_atom": 5.02, "band_gap_eV": 0.0, "states_at_fermi_level_per_eV_per_atom": 0.23, "unenhanced_sommerfeld_coefficient_mJ_per_K2_per_mol_of_atoms": 0.53, "density_g_per_cm3": 7.68, "volume_Å3_per_atom": 21.54, "magnetic_order": "ferrimagnetic", "kind_of_order_is_decided_in_this_method": false, "net_moment_μB_per_formula_unit": 0.01, "formation_energy_with_spin_orbit_eV_per_atom": -0.716, "band_gap_with_spin_orbit_eV": 0.0, "states_at_fermi_level_with_spin_orbit_per_eV_per_atom": 0.15, "dimensions_of_bonding": 2, "is_polar": true, "nearest_neighbours_Å": {"Ta–Se": 2.48, "Ru–Se": 2.52}, "neighbours": {"Ru1 and Ru2": "6 Se at 2.52 to 2.53 Å and 2 Ta at 2.92 to 2.93 Å [RuSe₆ octahedron, angles 82 to 109°]", "Ta1 and Ta2": "6 Se at 2.48 to 2.76 Å and 2 Ru at 2.92 to 2.93 Å [TaSe₆ octahedron, uneven bonds, angles 80 to 109°]", "Se1 and Se7": "3 Ru at 2.53 Å", "Se2 and Se4": "1 Ru at 2.52 Å and 2 Ta at 2.55 Å", "Se3 and Se5": "3 Ta at 2.60 to 2.76 Å", "Se6 and Se8": "1 Ta at 2.48 Å and 2 Ru at 2.52 Å"}, "shortest_distances_of_other_pairs_Å": {"Ru–Ru": 3.46, "Ta–Ta": 3.46}, "lowest_mixture_of_other_formulas": [{"formula": "RuSe2", "space_group": "Pa-3", "share_of_atoms": 0.5, "formation_energy_eV_per_atom": -0.55, "structure_is_from": "the Materials Project"}, {"formula": "TaSe2", "space_group": "P6_3/mmc", "share_of_atoms": 0.5, "formation_energy_eV_per_atom": -0.938, "structure_is_from": "the Materials Project"}], "energy_above_that_mixture_meV_per_atom": 27}, "notes_on_the_results": {"notes": ["The states at the Fermi level are averaged over about 0.1 eV. Its bands overlap so little that this average may be what gives it most of them, so they and the Sommerfeld coefficient are only rough.", "Through its 6 Se, each Ru shares edges with 4 Ru and 2 Ta. Through its 6 Se, each Ta shares edges with 2 Ru and 4 Ta.", "The strongest bonds, judged by their lengths, form layers, and the shortest contact between those is Se–Se at 3.60 Å.", "The magnetic order is undecided, since the lowest states are too close to rank with confidence. Its opposed Ru moments are equal, as in an antiferromagnet, and it counts as ferrimagnetic only because no symmetry relates their sites.", "It has no gap, as the valence and conduction bands overlap, by at least 0.15 eV.", "With spin–orbit coupling it has no gap, as the valence and conduction bands, of both spins together, overlap by at least 0.09 eV. Without it there is none, as they overlap by at least 0.15 eV. The two overlaps come from different k-points, so a change in them needn't all be the coupling's."]}, "run_times": {"relaxation_and_ground_state": ["The learned potential PET-MAD, first guess at the structure, which DFT may not use (24 atoms): 19 s on 4 vCPUs (AMD EPYC).", "r²SCAN+rVV10 single point (24 atoms, 16 k-points, spin-polarised): 87 s on 4 vCPUs (AMD EPYC).", "r²SCAN+rVV10 single point, 17 runs (light settings): from 17 s (24 atoms, 90 k-points) to 1.7 min (48 atoms, 45 k-points, spin-polarised) on 16 vCPUs, summing to 15 min.", "r²SCAN+rVV10 relaxation, 10 runs: from 83 s (24 atoms, 180 k-points, 5 steps) to 15 min (48 atoms, 54 k-points, spin-polarised, 11 steps) on 16 vCPUs (AMD EPYC), summing to 55 min.", "r²SCAN+rVV10 single point with band energies, 3 runs (24 atoms, 180 k-points, spin-polarised): from 94 s (bands at 15 k-points) to 2.7 min (bands at 107 k-points) on 16 vCPUs (AMD EPYC), summing to 6.5 min.", "r²SCAN+rVV10 single point with density of states (24 atoms, 48 k-points, 384-point k-mesh for the density of states, spin-polarised): 81 s on 16 vCPUs (AMD EPYC).", "r²SCAN+rVV10+SOC single point with density of states (24 atoms, 48 k-points, 384-point k-mesh for the density of states): 3.0 min on 16 vCPUs (AMD EPYC).", "r²SCAN+rVV10+SOC single point with band energies (24 atoms, 48 k-points, bands at 20 k-points): 2.3 min on 16 vCPUs (AMD EPYC).", "Together these used 23 vCPU-hours."]}}